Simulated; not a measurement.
{"formula": "KLi2AcI6", "space_group": "R3", "property": "electric field gradients and quadrupole couplings", "method": {"name": "r²SCAN+rVV10", "program": "dft", "known_error": "In our tests on 74 crystals, 83 quadrupole couplings of various elements lay typically 10% from the measured ones, and within 25% four times in five, though small ones can be far off."}, "notes": ["The gradients are for atoms at rest. Vzz is the tensor's principal value of largest size. A coupling is the size of eQVzz/h, for the isotope's tabulated quadrupole moment Q (Stone, IAEA, INDC(NDS)-0833, 2021). A site's number counts its element's sites in the structure's order.", "Spin–orbit coupling is left out, which can move the gradients at and beside I. In our tests it moved some heavy elements' by next to nothing, and Bi's in Bi₂Se₃ by over half.", "We haven't compared a gradient at Ac with measurement, so the known error doesn't cover it.", "The remaining notes are on the crystal's structure and ground state.", "The gap of a halide in r²SCAN+rVV10 is typically 25 to 35% too narrow, by our tests.", "With spin–orbit coupling a gap in r²SCAN+rVV10 is usually too narrow, so it needn't be nearer the real one than the gap without."], "values": {"sites": {"K": {"Vzz_1e21_V_per_m2": 0.79, "asymmetry": 0.0, "isotope": "39K", "quadrupole_coupling_size_MHz": 1.16, "highest_NQR_line_MHz": 0.579}, "Li1": {"Vzz_1e21_V_per_m2": 0.0}, "Li2": {"Vzz_1e21_V_per_m2": 0.0}, "Ac": {"Vzz_1e21_V_per_m2": 8.56, "asymmetry": 0.0}, "I1": {"Vzz_1e21_V_per_m2": -10.2, "asymmetry": 0.76, "Vzz_axis": "at 90° to its shortest bond (to Li)", "isotope": "127I", "quadrupole_coupling_size_MHz": 170, "highest_NQR_line_MHz": 46.9}, "I2": {"Vzz_1e21_V_per_m2": -10.1, "asymmetry": 0.41, "Vzz_axis": "at 75° to its shortest bond (to Li)", "isotope": "127I", "quadrupole_coupling_size_MHz": 169, "highest_NQR_line_MHz": 49.0}}}, "structure": {"cell": {"a": 7.987, "c": 21.018}, "sites": [["K", "3a", 0, 0, 0], ["Li", "3a", 0, 0, 0.2073], ["Li", "3a", 0, 0, 0.7108], ["Ac", "3a", 0, 0, 0.5148], ["I", "9b", -0.0002, 0.3772, 0.4539], ["I", "9b", 0.0729, 0.7389, 0.2868]], "relaxed_in": "r²SCAN+rVV10", "starting_structure": "a calculated one from the Alexandria database"}, "ground_state": {"method": "r²SCAN+rVV10", "program": "dft", "energy_above_hull_meV_per_atom": 58, "magnetic_order": "none"}, "notes_on_the_results": {"notes": ["By Löwdin's projections, I1's p orbital along the axis of Vzz holds 1.88 electrons, and the two across it 1.81 each on average; I2's p orbital along the axis of Vzz holds 1.87 electrons, and the two across it 1.81 each on average. These counts move charge from anions to cations, so they compare only between sites with like neighbours, and to about 0.03 electron. In our tests an imbalance of under 0.2 electron followed the gradient poorly.", "At Li1 and Li2, Vzz is under 0.005 in size, and is counted as zero."]}, "run_times": {"this_property": ["r²SCAN+rVV10 single point with electric field gradients (10 atoms, 100 k-points): 2.3 min on 4 vCPUs (Intel Xeon).", "r²SCAN+rVV10 single point (10 atoms, 100 k-points): 2.5 min on 4 vCPUs (Intel Xeon).", "Together these used 19 vCPU-minutes."]}}